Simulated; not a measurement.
{"formula": "Na5Pr4Si4O16F", "space_group": "I-4", "property": "point defect", "of": {"defect": "P on Si's site"}, "method": {"name": "DD-RSH-CAM supercell at one k-point, with the atoms held where r²SCAN left them after a search in PBEsol, and corrected for its size", "program": "VASP 6.6.1, with our DFT code for the band gap and the permittivities, and pydefect 0.10.1 for the correction", "known_error": "Seventeen donors' levels were 0.19 eV from measured ones on average, but the six deeper than 0.1 eV were 0.4 off and the worst 1.7."}, "notes": ["Charges from +1 to −1 were calculated, in a supercell of 90 atoms whose images lie 11.8 Å apart. There, at one mean-value k-point, away from Γ, VASP relaxed twelve defect structures with PBEsol, and then, with r²SCAN, the best at each charge that the defect held. A relaxation stops, often at its first step in the second functional, once it is predicted to gain under 4 meV more in the first or 8 meV in the second, and that gain is counted. One that runs out of steps may have up to 50 meV left. The size correction (after Kumagai and Oba) uses a static permittivity of 10.5 to 16.8 by axis.", "Only the nearest neighbours are listed, so longer bonds may be left out.", "In our tests on nine oxides of Zn, Cd or main-group metals, DD-RSH-CAM's gap was always wider than the measured one, by 0.7 eV on average. So this gap may be too wide, and levels may lie nearer one edge or both than is given.", "The remaining notes are on the crystal's structure and ground state.", "Pr is calculated as trivalent, with its 4f electrons held in the core, so their moment and levels are left out. Its PAW file is pslibrary's, regenerated with an added f projector that was set by agreement with VASP.", "Pr's filled 4f level can really lie above the anions' bands, and narrow the gap greatly.", "The gap in r²SCAN is usually too narrow, unless a real 4f level lies inside it."], "caution": "Some of these results are doubtful; see the notes after them.", "values": {"host_band_gap_eV": 8.34, "stable_charges": [1, -1], "transition_levels": [{"charges": "+1/-1", "above_valence_band_eV": 7.02, "below_conduction_band_eV": 1.32}]}, "structure": {"cell": {"a": 12.019, "c": 5.495}, "sites": [["Na", "2a", 0, 0, 0], ["Na", "8g", 0.0885, 0.3947, 0.4839], ["Pr", "8g", 0.1177, 0.8155, 0.48], ["Si", "8g", 0.1008, 0.2478, 0.991], ["O", "8g", 0.0371, 0.2183, 0.7378], ["O", "8g", 0.0452, 0.1832, 0.22], ["O", "8g", 0.1052, 0.3825, 0.0333], ["O", "8g", 0.2018, 0.7715, 0.0493], ["F", "2b", 0, 0, 0.5]], "relaxed_in": "r²SCAN", "starting_structure": "a calculated one from the Materials Project"}, "ground_state": {"method": "r²SCAN", "program": "our DFT code", "energy_above_hull_meV_per_atom": 0, "magnetic_order_without_4f_moments": "none"}, "notes_on_the_results": {"notes": ["VASP then ran DD-RSH-CAM on four of the defect's structures and on the perfect cell, with the atoms held. Those are the states that were stable in r²SCAN or might become so, and the hybrid hasn't tested any other charge. The valence-band top is the perfect cell's highest level, moved by r²SCAN's step from its k-point to the true top, and the gap of 8.3 eV is DD-RSH-CAM's by our DFT code. The 4f electrons of Pr are held in the core, so any band edge, level or trapping that they would bring is left out. DD-RSH-CAM's share of exact exchange falls from 100% at short range to 33% at long range, which is the inverse of the crystal's electronic permittivity, and is half way between at 0.4 Å.", "As the Fermi level rises through the gap, the defect's charge goes from +1 to −1. (+1/−1) lies 7.02 eV above the valence-band top and 1.32 eV below the conduction-band bottom. It takes more than one electron at once (negative U), and there the charge 0 lies 1.28 eV higher by a hydrogen-like estimate.", "Counting from the valence-band top, the study from r²SCAN's energies, in HSE06's gap of 6.2 eV, has (+1/−1) at 5.24 eV. That puts (+1/−1) 1.00 eV below HSE06's conduction-band bottom.", "At a charge of +1, it has 4 O at 1.54 Å, where Si had 4 O at 1.63 Å. At a charge of −1, it has 3 O at 1.60 Å, where Si had 4 O at 1.63 Å (of which 1 O is now 3.25 Å away), and lies 1.1 Å off the site.", "At a charge of −1, DD-RSH-CAM leaves a force of 0.9 eV/Å, net of any in the perfect cell, on an atom, so that state might gain up to some tenths of an eV by relaxing."]}, "run_times": {"this_property": ["Our DFT code, r²SCAN DFPT permittivity and Born charges with their ground state (30 atoms, 24 k-points): 2.5 min on 16 vCPUs (Intel Xeon).", "Our DFT code, RPA@r²SCAN dielectric matrix at one q-point with its ground state (30 atoms, 3 k-points, 1,656 empty bands, 150 eV screening cutoff): 2.0 min on 16 vCPUs (Intel Xeon).", "Our DFT code, DD-RSH-CAM single point (30 atoms, 24 k-points): 2.2 min on 16 vCPUs (Intel Xeon).", "Our DFT code, DD-RSH-CAM's screened stand-in single point with band energies (30 atoms, 24 k-points, bands at 1 k-point): 2.9 min on 16 vCPUs (Intel Xeon).", "Our DFT code, r²SCAN single point (30 atoms, 24 k-points): 25 s on 4 vCPUs (Intel Xeon).", "Our DFT code, HSE06 single point with band energies (30 atoms, 24 k-points, bands at 1 k-point): 79 s on 16 vCPUs (AMD EPYC).", "Our DFT code, r²SCAN single point with band energies (30 atoms, 81 k-points, bands at 4 k-points): 14 s on 16 vCPUs (Intel Xeon).", "Our DFT code, r²SCAN DFPT Γ-point phonons, permittivity and Born charges with their ground state (30 atoms, 24 k-points): 25 min on 16 vCPUs (Intel Xeon).", "pydefect, finite-size charge corrections, 21 runs: 2 to 4 s each on 4 vCPUs (AMD EPYC), summing to 49 s.", "Its runs, timed or not, include those on the perfect crystal, and the semilocal search for the defect's structures."]}}